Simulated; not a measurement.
{"formula": "Mg6GaSn2", "space_group": "Immm", "property": "optical response and colour of a metal", "method": {"name": "r²SCAN", "program": "dft", "known_error": "In our tests on 21 metals, its reflectance near 633 nm missed the measured one by 4 percentage points in the median, but by 19 to 28 in copper, TiN and AuAl₂, and in an earlier test by 38 in VN."}, "notes": ["The spectrum is that of independent particles, without local fields or spin–orbit coupling. The free electrons' damping isn't calculated, but taken as 0.1 eV. The transitions between bands are smeared by 0.1 eV, and their lifetimes, which would smooth peaks and dips, are left out.", "A reflectance is a flat surface's at normal incidence, and the colour is that of its mirror reflection in daylight. They and ε are means over polarisations. The film is free-standing and has that mean ε, and the sunlight is AM1.5G. The sphere is far smaller than the wavelength, and a value for a range is a mean over photon energy. The dip is the lowest clear local minimum from 390 to 750 nm, and its place is only rough.", "The lowest plasmon is taken as the first energy at which ε₁ rises through zero with an ε₂ under 2, or under 5 if that zero is sharp. The strongest peak of energy loss can lie far higher."], "values": {"unscreened_plasma_energy_of_free_electrons_eV": 3.69, "least_unscreened_plasma_energy_over_polarisations_eV": 3.62, "polarisation_of_plasmon_and_onset": "none, as they are those of the mean ε", "lowest_plasmon_eV": 1.11, "interband_onset_eV": null, "width_of_clear_window_above_plasmon_eV": 0.0, "reflectance_percent": {"450 nm": 70, "550 nm": 52, "633 nm": 43, "650 nm": 41}, "permittivity_at_633_nm": {"ε1": 22, "ε2": 3.6}, "dip_in_reflectance": {"wavelength_nm": 390, "reflectance_percent": 66}, "interband_ε2": {"0.5 eV": 20, "0.75 eV": 6.7, "1 eV": 2.7, "1.25 eV": 1.5, "1.5 eV": 1.2, "2 eV": 4.5, "3 eV": 25, "5 eV": 4.1}, "colour_CIELAB": {"L*": 77, "a*": -2, "b*": -16, "C*": 16}, "sunlight_absorbed_by_an_opaque_piece_percent": 52, "daylight_through_a_10_nm_film_percent": 21, "width_of_hyperbolic_range_eV": 0.0, "absorption_of_a_small_sphere_in_water_um2_per_um3": {"400 to 700 nm": 4.1, "700 to 1350 nm": 7.5}, "mean_interband_ε2_from_800_to_2500_nm": 5.1}, "structure": {"cell": {"a": 4.702, "b": 6.666, "c": 14.146}, "sites": [["Mg", "4g", 0, 0.2349, 0], ["Mg", "8l", 0, 0.2587, 0.3406], ["Ga", "2b", 0, 0.5, 0.5], ["Sn", "4j", 0.5, 0, 0.3336]], "relaxed_in": "r²SCAN", "starting_structure": "a calculated one, made by putting other elements into a structure from the Materials Project or the Crystallography Open Database and relaxing it with the learned potential PET-OMat"}, "ground_state": {"method": "r²SCAN", "program": "dft", "energy_above_hull_meV_per_atom": 22, "magnetic_order": "none"}, "notes_on_the_results": {"notes": ["The free electrons' plasma energy is 3.69 eV (3.8 along a, 3.7 along b and 3.6 along c). With the transitions between bands, the lowest plasmon lies at 1.11 eV, where the mean ε₁ rises through zero and ε₂, with the free electrons' part, is 3.0. With such a loss a zero counts only if its width is under a fifth of its energy, and this one's width is 0.18 eV, which depends on the assumed damping. By axis, the lowest plasmons are: 1.13 eV along a, 1.11 eV along b and 1.09 eV along c.", "Up to 8 eV, the mean ε₂ of the transitions between bands has a local peak of 59 at 2.6 eV. It is already over 1 at 0.3 eV, the lowest energy that is looked at, so no onset is given. It is over 1 at the plasmon, so no clear window, in which it would stay under 1, opens there.", "At 633 nm, depending on the polarisation, it reflects 42% along a, 43% along b and 44% along c, a contrast of 2 points.", "Between 0.5 and 5 eV, a small sphere of it in water absorbs with its most prominent peak at 1.03 eV, where its cross-section for each volume is 28 μm² per μm³ and ε is −2.3 + 3.4i for the polarisation that absorbs most. By 5 eV that cross-section has risen further, to 94. The sphere's plasmon needs ε₁ near −3.5 and a small ε₂."]}, "run_times": {"this_property": ["r²SCAN single point with independent-particle optics (9 atoms, 243 k-points, 113 bands, k·p interpolation between the k-points): 83 s on 4 vCPUs (AMD EPYC)."]}}